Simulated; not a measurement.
{"formula": "Cs2LiGaF6", "space_group": "P-3m1", "property": "infrared spectrum", "method": {"name": "r²SCAN, from the harmonic vibrations at Γ and the Born charges", "program": "dft", "known_error": "In our tests of r²SCAN on 200 measured infrared and Raman lines of 41 crystals, half of the frequencies were within 1.6% and nine in ten within 7%, soft ones worst, but no intensity was compared with a measurement."}, "notes": ["By symmetry, the optical modes are 3A1g + 4Eg, seen in Raman spectra alone; 4A2u + 5Eu, seen in infrared spectra alone; and A1u + A2g, seen in neither.", "Only a few kinds of bond are examined in naming a mode's motion, so it may also stretch others.", "The lines are at their harmonic, transverse frequencies. Stability away from Γ wasn't calculated. Intensities are areas, averaged over directions and for a mole of the formula as it's written. A relative one has the largest as 100, and is null where symmetry forbids the line. Brackets give the direction of the field that is absorbed. Only the main shares of the kinetic energy are given.", "The remaining notes are on the crystal's structure and ground state.", "The gap of a halide in r²SCAN is typically 25 to 35% too narrow, by our tests."], "values": {"infrared_active_lines": 9, "strongest_line_cm-1": 477, "its_intensity_km_per_mol": 703, "total_intensity_km_per_mol": 2013, "highest_polar_longitudinal_frequency_cm-1": 573, "lines": [{"frequency_cm-1": 47, "symmetry": "A1g", "relative_intensity": null, "raman_active": true, "kinetic_energy": "Cs 100%"}, {"frequency_cm-1": 49, "symmetry": "A2u (∥ c)", "relative_intensity": 7, "raman_active": false, "kinetic_energy": "Cs 42%, F 34%, Ga 22%", "motion": "shifts GaF₆ groups"}, {"frequency_cm-1": 72, "symmetry": "Eg", "relative_intensity": null, "raman_active": true, "kinetic_energy": "Cs 98%"}, {"frequency_cm-1": 93, "symmetry": "Eu (⊥ c)", "relative_intensity": 25, "raman_active": false, "kinetic_energy": "Cs 41%, F 35%, Ga 24%", "motion": "shifts GaF₆ groups"}, {"frequency_cm-1": 103, "symmetry": "A2g", "relative_intensity": null, "raman_active": false, "kinetic_energy": "F 100%", "motion": "turns GaF₆ groups"}, {"frequency_cm-1": 124, "symmetry": "Eg", "relative_intensity": null, "raman_active": true, "kinetic_energy": "F 98%", "motion": "turns GaF₆ groups"}, {"frequency_cm-1": 173, "symmetry": "A1u", "relative_intensity": null, "raman_active": false, "kinetic_energy": "F 100%", "motion": "bends GaF₆ groups"}, {"frequency_cm-1": 203, "symmetry": "Eu (⊥ c)", "relative_intensity": 4, "raman_active": false, "kinetic_energy": "Li 48%, Ga 27%, F 24%"}, {"frequency_cm-1": 226, "symmetry": "Eu (⊥ c)", "relative_intensity": 0, "raman_active": false, "kinetic_energy": "F 97%", "motion": "bends GaF₆ groups"}, {"frequency_cm-1": 267, "symmetry": "Eg", "relative_intensity": null, "raman_active": true, "kinetic_energy": "F 100%", "motion": "bends GaF₆ groups"}, {"frequency_cm-1": 277, "symmetry": "A2u (∥ c)", "relative_intensity": 51, "raman_active": false, "kinetic_energy": "F 58%, Ga 35%", "motion": "bends GaF₆ groups"}, {"frequency_cm-1": 315, "symmetry": "A1g", "relative_intensity": null, "raman_active": true, "kinetic_energy": "F 100%", "motion": "bends GaF₆ groups"}, {"frequency_cm-1": 325, "symmetry": "Eu (⊥ c)", "relative_intensity": 51, "raman_active": false, "kinetic_energy": "F 53%, Li 41%", "motion": "bends GaF₆ groups"}, {"frequency_cm-1": 370, "symmetry": "Eg", "relative_intensity": null, "raman_active": true, "kinetic_energy": "F 100%", "motion": "stretches Ga–F antisymmetrically"}, {"frequency_cm-1": 474, "symmetry": "A2u (∥ c)", "relative_intensity": 47, "raman_active": false, "kinetic_energy": "F 72%, Li 21%", "motion": "stretches Ga–F antisymmetrically"}, {"frequency_cm-1": 477, "symmetry": "Eu (⊥ c)", "relative_intensity": 100, "raman_active": false, "kinetic_energy": "F 66%, Ga 27%", "motion": "stretches Ga–F antisymmetrically"}, {"frequency_cm-1": 520, "symmetry": "A1g", "relative_intensity": null, "raman_active": true, "kinetic_energy": "F 100%", "motion": "stretches Ga–F symmetrically"}, {"frequency_cm-1": 570, "symmetry": "A2u (∥ c)", "relative_intensity": 1, "raman_active": false, "kinetic_energy": "Li 68%, Ga 22%"}]}, "structure": {"cell": {"a": 6.231, "c": 5.047}, "sites": [["Cs", "2d", "1/3", "2/3", 0.2276], ["Li", "1a", 0, 0, 0], ["Ga", "1b", 0, 0, 0.5], ["F", "6i", 0.1388, 0.8612, 0.731]], "relaxed_in": "r²SCAN", "starting_structure": "a measured one from the Crystallography Open Database"}, "ground_state": {"method": "r²SCAN", "program": "dft", "energy_above_hull_meV_per_atom": 0, "magnetic_order": "none"}, "notes_on_the_results": {"notes": ["The Born charges, as means over directions and each element's atoms, are 1.34 for Cs, 1.03 for Li, 2.85 for Ga and −1.09 for F."]}, "run_times": {"this_property": ["r²SCAN DFPT Γ-point phonons, permittivity and Born charges with their ground state (10 atoms, 80 k-points, further k-points of its own for the field's response): 18 s on 16 vCPUs (AMD EPYC)."]}}